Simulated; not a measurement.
{"formula": "Ba3Ta2O7", "space_group": "I4/mmm", "property": "electric field gradients and quadrupole couplings", "method": {"name": "r²SCAN", "program": "dft", "known_error": "In our tests on 74 crystals, 83 quadrupole couplings of various elements lay typically 10% from the measured ones, and within 25% four times in five, though small ones can be far off."}, "notes": ["The gradients are for atoms at rest. Vzz is the tensor's principal value of largest size. A coupling is the size of eQVzz/h, for the isotope's tabulated quadrupole moment Q (Stone, IAEA, INDC(NDS)-0833, 2021). A site's number counts its element's sites in the structure's order.", "Spin–orbit coupling is left out, which can move the gradients at and beside Ta. In our tests it moved some heavy elements' by next to nothing, and Bi's in Bi₂Se₃ by over half."], "caution": "Some of these results are doubtful; see the notes after them.", "values": {"sites": {"Ba1": {"Vzz_1e21_V_per_m2": 0.71, "asymmetry": 0.0, "isotope": "137Ba", "quadrupole_coupling_size_MHz": 4.05, "highest_NQR_line_MHz": 2.03}, "Ba2": {"Vzz_1e21_V_per_m2": -4.0, "asymmetry": 0.0, "isotope": "137Ba", "quadrupole_coupling_size_MHz": 22.8, "highest_NQR_line_MHz": 11.4}, "Ta": {"Vzz_1e21_V_per_m2": null}, "O1": {"Vzz_1e21_V_per_m2": 0.92, "asymmetry": 0.0, "Vzz_axis": "along c (towards a neighbouring Ta)", "isotope": "17O", "quadrupole_coupling_size_MHz": 0.569, "highest_NQR_line_MHz": 0.171}, "O2": {"Vzz_1e21_V_per_m2": 0.21, "asymmetry": 0.0, "Vzz_axis": "along c (towards a neighbouring Ta)", "isotope": "17O", "quadrupole_coupling_size_MHz": 0.13, "highest_NQR_line_MHz": 0.039}, "O3": {"Vzz_1e21_V_per_m2": 1.32, "asymmetry": 0.1, "Vzz_axis": "at right angles to c (towards a neighbouring Ta)", "isotope": "17O", "quadrupole_coupling_size_MHz": 0.816, "highest_NQR_line_MHz": 0.244}}}, "structure": {"cell": {"a": 4.082, "c": 21.663}, "sites": [["Ba", "2a", 0, 0, 0], ["Ba", "4e", 0, 0, 0.1864], ["Ta", "4e", 0, 0, 0.4051], ["O", "2b", 0, 0, 0.5], ["O", "4e", 0, 0, 0.3102], ["O", "8g", 0, 0.5, 0.0948]], "relaxed_in": "r²SCAN", "starting_structure": "a calculated one from the Alexandria database"}, "ground_state": {"method": "r²SCAN", "program": "dft", "energy_above_hull_meV_per_atom": 44, "magnetic_order": "none"}, "notes_on_the_results": {"notes": ["In 10²¹ V/m², Vzz comes out as −1.71 (asymmetry 0.00) at Ta. That isn't given as a value, since it changes much with the k-points.", "By Löwdin's projections, O1's p orbital along the axis of Vzz holds 1.63 electrons, and the two across it 1.66 each on average; O2's p orbital along the axis of Vzz holds 1.65 electrons, and the two across it 1.67 each on average; O3's p orbital along the axis of Vzz holds 1.63 electrons, and the two across it 1.67 each on average. These counts move charge from anions to cations, so they compare only between sites with like neighbours, and to about 0.03 electron. In our tests an imbalance of under 0.2 electron followed the gradient poorly.", "At Ba1 and Ba2, a coarser mesh of k-points may change the gradient by up to a quarter, or by 0.04 × 10²¹ V/m² where it is small."]}, "run_times": {"this_property": ["r²SCAN single point with electric field gradients (12 atoms, 1,024 k-points): 8 s on 16 vCPUs (AMD EPYC).", "r²SCAN single point with electric field gradients (12 atoms, 576 k-points): 15 s on 4 vCPUs (AMD EPYC).", "r²SCAN single point (12 atoms, 576 k-points): 20 s on 4 vCPUs (AMD EPYC).", "Together these used 4.5 vCPU-minutes."]}}